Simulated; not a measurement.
{"formula": "PuHSe", "space_group": "P-6m2", "property": "Bader charges", "method": {"name": "r²SCAN, with Bader's analysis of the density", "program": "our DFT code", "known_error": "In our tests on over 100 crystals, our DFT code's and VASP's mean charges of an element differed by 0.01 e in the median, and by about 0.3 e at most, in perchlorates, where our DFT code's match a calculation with all the electrons."}, "notes": ["A Bader charge is not an oxidation state: in a salt it's usually smaller, and in an alloy it also counts how the atoms share the space.", "Our own script averages the atoms' charges, and gives any maximum of the density on a bond between two like atoms of a non-metal or metalloid to those atoms.", "Electrons between the atoms, as in an electride, count as an atom's unless the density has a maximum there.", "The values leave out spin–orbit coupling.", "The remaining notes are on the crystal's structure and ground state.", "A partly filled 5f shell has several states in r²SCAN, and a calculation can end in one that is up to 0.1 eV per atom above the lowest, with another gap and another ranking of the magnetic orders. In our tests, r²SCAN's volumes for metals with moments on plutonium ran from 6% too small to 10% too large.", "The ground state's moments on plutonium are the spins alone, without the orbital moments that spin–orbit coupling brings. The real moments on plutonium, and their order, may be quite different, and in many such metals they vanish.", "DFT can miss strong correlation in the 5f bands of plutonium, so the real states at the Fermi level may be quite different.", "r²SCAN can give a metal moments that are too large, or that the real one lacks, and can choose the wrong order."], "caution": "The crystal's structure or ground state is in some doubt; see the notes after the results.", "structure": {"cell": {"a": 3.927, "c": 3.997}, "sites": [["Pu", "1a", 0, 0, 0], ["H", "1c", "1/3", "2/3", 0], ["Se", "1f", "2/3", "1/3", 0.5]], "relaxed_in": "r²SCAN", "starting_structure": "a calculated one from the Alexandria database"}, "values": {"mean_charges_e": {"Pu": 1.71, "H": -0.57, "Se": -1.14}, "mean_basin_volumes_Å3": {"Pu": 19.5, "H": 7.1, "Se": 26.8}}, "ground_state": {"method": "r²SCAN", "program": "our DFT code", "energy_above_hull_meV_per_atom": 0, "magnetic_order": "ferromagnetic", "kind_of_order_is_decided_in_this_method": false}, "notes_on_the_results": {"notes": ["The remaining notes are on the crystal's structure and ground state.", "The magnetic order is undecided, since an order that lay near or below parallel spins in rougher runs has no final run on this structure.", "The gap depends on the magnetic order: on the k-points of the final runs in r²SCAN, an order with opposed spins at +9.5 meV per Pu has a gap of about 0.4 eV, where the given order has none.", "A distortion to a lower symmetry shifts atoms by up to 0.01 Å, which is averaged out in the structure that is given.", "The ground state's bands, in r²SCAN, touch or overlap only slightly, and that functional can close a real gap.", "Spin–orbit coupling takes the ground state's density of states at the Fermi level from 0.13 to 0.05 per eV per atom."]}, "run_times": {"this_property": ["Our DFT code, r²SCAN single point with Bader charges (6 atoms, 1,215 k-points, spin-polarised): 2.2 min on 16 vCPUs (Intel Xeon)."]}}